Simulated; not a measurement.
{"defect": "interstitial H", "place": "1.2 Å into the Si from interface 1, Si(001) under SiO₂", "stack": "SiO₂ on Si(001) (model 2)", "series": ["interstitial H in a stack of SiO₂ on Si(001) (model 2), by its depth at interface 1, Si(001) under SiO₂"], "model": "The clean cell has 257 atoms and is 12.2 × 12.2 Å in the plane. It repeats 18 Å of Si and 12 Å of amorphous SiO₂, with no vacuum. In the plane the Si has r²SCAN's lattice constant (a = 5.444 Å). The film is one small, fully bonded network of about 2.2 g/cm³, which stands in for the glass. The channel's atoms with one, two and three bonds to O number 5, 4 and 3 at interface 1, and 3, 4 and 5 at interface 2. The cell is one of 48 networks that were annealed by switching bonds under a model of springs, with six H atoms on chosen sorts of site. The learned potential PET-MAD relaxed the lowest, and r²SCAN chose among eight for a low energy, a clean gap, a small field in the channel and a usual density. The cell was aged until 47 anneals and pushes with PET-MAD proposed nothing that r²SCAN put 0.01 eV lower. r²SCAN then relaxed its atoms and its period. A real interface has many local structures, and this is only one.", "method": "Plane-wave PAW DFT in our DFT code, with waves that fade out about a cutoff of 510 eV and end at 561, the one k-point (¼, ¼, ¼) and 0.01 eV of Gaussian smearing. The meta-GGA r²SCAN and the screened hybrid HSE06 each relaxed all the atoms, at a fixed lattice. The learned potential PET-MAD, which knows no charge, relaxed 72 starts near this site and proposed 29 forms. Rough neutral single points, and then the relaxed states' orbitals, suggested which charges could be stable with the Fermi level between about -1.6 and 2.7 eV on HSE06's scale below. No charge past ±4 was tried, nor past ±2 in a cell that differs from the clean one only by an O atom or an added H. r²SCAN relaxed the likeliest forms, and some that were built by rule, with the charge +1, 0 or −1. In each charge that it held, it also relaxed any new form among the lowest two that another learned potential found from those forms and 32 or more distortions. That search had two rounds, whose starts and forms are counted together, repeats included. The second had more and other distortions, and handed up to twice as many forms to r²SCAN. HSE06 relaxed the lowest of them and further starts, with the charge +1, 0 or −1. Each charge's lowest state was then solved again, in every functional, with a free spin and a search for lower electronic states. A charge counts only if it stays at the defect. Its periodic images are removed by this study's own solution of Komsa and Pasquarello's model, with a Gaussian charge and a fitted dipole between layers of calculated permittivity, lined up at the far atoms. As a check, HSE06 relaxed each state again in a cell of twice the area, without that search. A layer's band edges are calculated apart, in the same functional on a k-mesh, and lined up by the potential at its inner atoms. They are the bulk material's, and lack a thin layer's confinement, though a monolayer's are those of the lone sheet. A crystal's have r²SCAN's shift from spin–orbit coupling, which nothing else has, and a glass's lie in the tails of its bands. No energy has vibrations or temperature.", "known_errors": "Against 10 measured levels of dangling bonds at Si and SiC under SiO₂, HSE06 was 0.58 eV off on average (28% of the gap). That failed our check, as it did no better between like cases than predicting no change. On Si its +1/0 levels were on average 0.31 eV too low (28%), and its 0/−1 levels 0.13 eV too high (12%). On SiC those of a C adatom over a second-layer C, which may not be the measured centre, were 2.01 eV too high (62%). Against 46 measured levels of main-group defects in bulk crystals, placed in the middle of such stacks' channels, HSE06 gave a value for 43, and was 0.13 eV off on average (7% of the gap). That missed our marks, but beat predicting no change between like cases. Against 24 measured levels of transition metals placed likewise, HSE06 was 0.18 eV off on average (13% of the gap). That passed our check. Against 9 measured levels in insulators, which are less surely assigned, HSE06 gave a value for 7, and was 0.54 eV off on average (8% of the insulator's calculated gap), mostly too low. That missed our marks, but beat predicting no change between like cases. Against 36 measured valence offsets at insulators, HSE06 was 0.73 eV off on average (36% of their size), mostly too low. That missed our marks, but beat predicting no change between like cases. HSE06's isotropic hyperfine couplings were a median of 22% from 9 measured ones. That missed our marks, but beat predicting no change between like cases. This stack's HSE06 barrier for holes from Si into amorphous SiO₂, as a mean over its interfaces, is 0.73 eV (16%) under the median of 4 laboratories' measurements. This stack's HSE06 barrier for electrons from the valence edge of Si into amorphous SiO₂, as a mean over its interfaces, is 0.51 eV (12%) under the median of 2 laboratories' measurements. A 4×4 k-mesh moved r²SCAN's formation energies of seven defects by up to 0.03 eV (about 1%) in a stack on Si that is 12 Å wide, and a Si vacancy's by 0.18 eV (about 5%) in one of 11 Å. The search for forms had one round unless the method says two, and it can miss a lower one, above all in a glass. After one round, a harder search put some charge over 0.1 eV lower in r²SCAN in 18 of 70 random defects, by 0.55 eV on average (19% of those formation energies) and up to 1.3. After two, a third round did so in 8 of 50 others, by 0.47 eV on average (23% of those formation energies) and up to 1.0. A state with fewer than two unpaired electrons had our DFT code's light search for lower electronic states, and its standard one lowered none of 180 such states. In 139 defects, VASP's r²SCAN levels on the same structures differed by 0.02 eV on average (0.8% of the first layer's HSE06 gap).", "notes": ["In charge −1 the atoms ended in different forms in HSE06 and r²SCAN, so part of their difference is one of structure.", "In HSE06's charge −1 the H is no atom or hydride, but still a proton on an anion, and each electron beyond charge +1 lies on the stack's own atoms beside it."], "conventions": "Edges, levels and orbitals count from each functional's own valence edge of Si, where that layer comes nearest to the defect. A formation energy has the Fermi level there, and exchanges atoms with H₂ molecules. Atoms keep their numbers in the clean stack. The near atoms' places count from the defect's centre, with z across the layers. Each is at its periodic image nearest that, so a bond may cross the cell's edge. An IAO charge is an atom's charge in our DFT code's intrinsic atomic orbitals. A distortion includes any shift of whole layers against each other, which so small a cell can exaggerate.", "band_edges_eV": {"HSE06": {"Si": {"valence": 0.0, "conduction": 1.13}, "amorphous SiO₂": {"valence": -3.76, "conduction": 3.71}}, "HISS": {"Si": {"valence": 0.0, "conduction": 1.41}, "amorphous SiO₂": {"valence": -4.24, "conduction": 4.3}}, "TASK": {"Si": {"valence": 0.0, "conduction": 1.0}, "amorphous SiO₂": {"valence": -3.48, "conduction": 5.02}}, "r²SCAN": {"Si": {"valence": 0.0, "conduction": 0.76}, "amorphous SiO₂": {"valence": -3.16, "conduction": 3.2}}, "G₀W₀ from HSE06, in the bulk crystal, on HSE06's scale, with no like correction to the defect's levels": {"known_error": "G₀W₀'s edges aren't shown to be better than the hybrids'. It has no vertex terms or vibrations, its gap of Si is 1.41 eV, or 26% over the 1.12 measured at room temperature, and a start from r²SCAN made seven crystals' gaps 6 to 15% narrower.", "Si": {"valence": -0.55, "conduction": 0.86}}}, "lowest held charges as the Fermi level rises through the gap of Si": {"HSE06": ["+1", "0", "−1"], "HISS": ["+1", "0", "−1"], "TASK": ["+1", "0", "−1"], "r²SCAN": ["+1", "0", "−1"]}, "charge_transition_levels": [{"charges": "+1/0", "eV": {"HSE06": 0.56, "HISS": 0.68, "TASK": 0.36, "r²SCAN": 0.29}, "against Si": {"in the gap": ["HSE06", "HISS", "TASK", "r²SCAN"]}, "in_HSE06": {"both_charges_can_be_the_lowest": true, "mass_weighted_distortion_angstrom_root_u": 2.9, "note": "The two charges differ in their bonds, so the distortion and any relaxation energy include that rebonding, which may have a barrier.", "from the edges of Si, eV": {"over_valence": 0.56, "under_conduction": 0.57}, "from the edges of amorphous SiO₂, eV": {"over_valence": 4.32, "under_conduction": 3.15}, "at the fixed atoms of charge +1": {"vertical_level_eV": 0.97, "relaxation_energy_eV": 0.42}, "at the fixed atoms of charge 0": {"vertical_level_eV": -0.07, "relaxation_energy_eV": 0.63}, "eV in a cell of twice the area": 0.53}}, {"charges": "0/−1", "eV": {"HSE06": 0.83, "HISS": 1.18, "TASK": 0.7, "r²SCAN": 0.63}, "against Si": {"in the gap": ["HSE06", "HISS", "TASK", "r²SCAN"]}, "in_HSE06": {"both_charges_can_be_the_lowest": true, "mass_weighted_distortion_angstrom_root_u": 8.1, "note": "The two charges differ in their bonds, so the distortion and any relaxation energy include that rebonding, which may have a barrier.", "from the edges of Si, eV": {"over_valence": 0.83, "under_conduction": 0.3}, "from the edges of amorphous SiO₂, eV": {"over_valence": 4.59, "under_conduction": 2.88}, "at the fixed atoms of charge 0": {"vertical_level_eV": 1.33, "relaxation_energy_eV": 0.5}, "at the fixed atoms of charge −1": {"vertical_level_eV": 0.37, "relaxation_energy_eV": 0.46}, "eV in a cell of twice the area": 0.8}}], "U = E(q+1) + E(q−1) − 2E(q), in eV, by q": {"0": {"HSE06": 0.27, "HISS": 0.5, "TASK": 0.34, "r²SCAN": 0.34}}, "charge_states": [{"charge": "+1", "formation_energy_eV": {"HISS": 0.07, "r²SCAN": 0.46}, "in_HSE06": {"net_spin_moment_mu_B": 0, "atoms": [{"atom": "H258", "bonds_angstrom": {"Si168": 1.638, "Si115": 1.697}, "bond_angles_degrees": [144.2], "iao_charge": -0.12}, {"atom": "Si115", "bonds_angstrom": {"O256": 1.641, "H258": 1.697, "Si105": 2.331, "Si106": 2.334}, "bond_angles_degrees": [97.9, 104.5, 107.8, 111.6, 114.0, 118.9], "iao_charge": 0.8, "iao_charge_in_the_clean_stack": 0.58}, {"atom": "Si168", "bonds_angstrom": {"H258": 1.638, "Si114": 2.332, "Si122": 2.336, "Si127": 2.403}, "bond_angles_degrees": [88.5, 102.5, 108.4, 109.1, 114.9, 132.6], "iao_charge": 0.03, "iao_charge_in_the_clean_stack": -0.21}], "new_bonds_angstrom": {"Si115–H258": 1.7, "Si168–H258": 1.64}, "broken_bonds_angstrom": {"Si115–Si168": 3.17}, "largest_move_of_a_host_atom_angstrom": {"within 5 Å": 0.43, "beyond": 0.12}, "localised_orbitals": [{"eV": 0.88, "spin": "both", "filling": 0.0, "share_on_the_near_atoms": 0.63, "largest_shares": {"Si168": 0.19, "Si115": 0.12, "H258": 0.11, "Si114": 0.04}}], "included_correction_for_periodic_images_eV": 0.07, "near_atoms_angstrom": {"H258": [-0.57, 0.04, -0.37], "Si115": [0.58, 0.32, -1.58], "Si168": [-2.17, 0.1, -0.02], "O256": [1.99, 0.75, -0.85], "O234": [0.23, 1.22, 2.31], "O255": [-0.77, -2.51, 0.81], "Si122": [-1.82, -1.56, 1.59], "O179": [-1.13, -0.98, 2.92], "Si106": [0.78, -1.73, -2.68], "Si105": [-0.5, 2.08, -2.66], "Si133": [1.25, 2.5, 2.2], "Si9": [-0.63, 0.46, 3.48], "Si127": [-2.85, 2.4, 0.14], "Si155": [-0.48, -3.91, 0.03], "Si116": [-1.13, 3.66, -1.03], "Si118": [1.4, -3.5, -1.28], "Si114": [-3.56, -0.98, -1.56], "O215": [2.8, 1.96, 2.25]}}, "change of HSE06's formation energy in a cell of twice the area, eV": -0.02, "higher_forms_without_the_electronic_search": {"r²SCAN": [{"eV_higher": 0.29, "net_spin_moment_mu_B": 0, "new_bonds_angstrom": {"O256–H258": 0.97}}, {"eV_higher": 0.69, "net_spin_moment_mu_B": 0, "new_bonds_angstrom": {"O183–H258": 0.98}}, {"eV_higher": 0.73, "net_spin_moment_mu_B": 0, "new_bonds_angstrom": {"O183–H258": 0.97}}, {"eV_higher": 0.78, "net_spin_moment_mu_B": 0, "new_bonds_angstrom": {"O215–H258": 0.97}}, {"eV_higher": 1.42, "net_spin_moment_mu_B": 0, "new_bonds_angstrom": {"Si119–O183": 1.7, "Si161–H258": 1.55}, "broken_bonds_angstrom": {"Si119–Si166": 2.95, "Si161–O183": 3.77}}]}}, {"charge": "0", "formation_energy_eV": {"HSE06": 0.82, "HISS": 0.75, "r²SCAN": 0.75}, "in_HSE06": {"net_spin_moment_mu_B": 1, "atoms": [{"atom": "H258", "bonds_angstrom": {"Si115": 1.488}, "iao_charge": -0.11}, {"atom": "Si168", "bonds_angstrom": {"Si114": 2.286, "Si122": 2.315, "Si127": 2.354}, "bond_angles_degrees": [103.2, 113.0, 131.5], "iao_charge": -0.2, "iao_charge_in_the_clean_stack": -0.21}, {"atom": "Si115", "bonds_angstrom": {"H258": 1.488, "O256": 1.657, "Si106": 2.358, "Si105": 2.372}, "bond_angles_degrees": [102.1, 108.3, 111.2, 111.4, 111.4, 112.3], "iao_charge": 0.68, "iao_charge_in_the_clean_stack": 0.58}], "new_bonds_angstrom": {"Si115–H258": 1.49}, "broken_bonds_angstrom": {"Si115–Si168": 3.23}, "largest_move_of_a_host_atom_angstrom": {"within 5 Å": 0.55, "beyond": 0.11}, "hirshfeld_spins": {"Si168": 0.47, "Si115": 0.07}, "hyperfine_couplings_MHz": [{"atom": "Si168", "isotope": "Si-29", "isotropic": -188.0, "principal_values": [-320.6, -122.1, -121.4]}, {"atom": "Si115", "isotope": "Si-29", "isotropic": -155.0, "principal_values": [-161.6, -152.9, -150.5]}, {"atom": "H258", "isotope": "H-1", "isotropic": 38.0, "principal_values": [29.1, 32.4, 52.5]}, {"atom": "Si128", "isotope": "Si-29", "isotropic": -30.2, "principal_values": [-42.0, -25.2, -23.4]}], "localised_orbitals": [{"eV": 0.03, "spin": "up", "filling": 1.0, "share_on_the_near_atoms": 0.61, "largest_shares": {"Si168": 0.36, "H258": 0.08, "Si128": 0.06, "Si114": 0.06}}], "included_correction_for_periodic_images_eV": 0.0, "near_atoms_angstrom": {"H258": [0.0, 0.0, 0.0], "Si115": [0.66, 0.28, -1.3], "Si168": [-2.32, 0.11, -0.08], "O256": [2.17, 0.78, -0.82], "O234": [0.24, 1.26, 2.34], "O255": [-0.79, -2.5, 0.78], "Si122": [-1.84, -1.51, 1.51], "O179": [-1.15, -0.95, 2.85], "Si106": [0.79, -1.66, -2.64], "Si105": [-0.46, 1.97, -2.54], "Si9": [-0.65, 0.47, 3.45], "Si133": [1.28, 2.52, 2.19], "Si127": [-2.87, 2.39, 0.13], "Si155": [-0.5, -3.9, 0.01], "Si116": [-1.14, 3.64, -1.02], "Si118": [1.37, -3.5, -1.32], "O215": [2.82, 1.96, 2.24], "Si114": [-3.66, -1.0, -1.57]}}, "change of HSE06's formation energy in a cell of twice the area, eV": -0.05, "higher_forms_without_the_electronic_search": {"HSE06": [{"eV_higher": 0.06, "net_spin_moment_mu_B": 1, "new_bonds_angstrom": {"O256–H258": 0.96}, "broken_bonds_angstrom": {"Si120–O256": 2.9}}, {"eV_higher": 0.12, "net_spin_moment_mu_B": 1, "new_bonds_angstrom": {"O256–H258": 0.97}, "broken_bonds_angstrom": {"Si120–O256": 3.24}}], "r²SCAN": [{"eV_higher": 0.14, "net_spin_moment_mu_B": 1, "new_bonds_angstrom": {"O256–H258": 0.96}, "broken_bonds_angstrom": {"Si120–O256": 2.9}}, {"eV_higher": 0.24, "net_spin_moment_mu_B": 1, "new_bonds_angstrom": {"O256–H258": 0.97}, "broken_bonds_angstrom": {"Si115–O256": 2.87}}, {"eV_higher": 0.74, "net_spin_moment_mu_B": 1, "new_bonds_angstrom": {"O183–H258": 0.96}, "broken_bonds_angstrom": {"Si166–O183": 2.9}}, {"eV_higher": 1.12, "net_spin_moment_mu_B": 1, "new_bonds_angstrom": {"Si119–O183": 1.67, "Si161–H258": 1.46}, "broken_bonds_angstrom": {"Si119–Si166": 2.97, "Si161–O183": 3.61}}]}}, {"charge": "−1", "formation_energy_eV": {"HSE06": 1.65, "HISS": 1.93, "r²SCAN": 1.38}, "in_HSE06": {"net_spin_moment_mu_B": 0, "atoms": [{"atom": "H258", "bonds_angstrom": {"O256": 0.994}, "iao_charge": 0.33}, {"atom": "Si120", "bonds_angstrom": {"Si5": 2.309, "Si109": 2.314, "Si107": 2.343}, "bond_angles_degrees": [97.0, 109.2, 110.0], "iao_charge": -0.42, "iao_charge_in_the_clean_stack": 0.48}, {"atom": "O256", "bonds_angstrom": {"H258": 0.994, "Si115": 1.639}, "bond_angles_degrees": [114.2], "iao_charge": -0.83, "iao_charge_in_the_clean_stack": -0.87}], "new_bonds_angstrom": {"O256–H258": 0.99}, "broken_bonds_angstrom": {"Si120–O256": 3.1}, "largest_move_of_a_host_atom_angstrom": {"within 5 Å": 1.24, "beyond": 0.2}, "localised_orbitals": [{"eV": 0.44, "spin": "both", "filling": 1.0, "share_on_the_near_atoms": 0.66, "largest_shares": {"Si120": 0.3, "H258": 0.13, "Si5": 0.06, "Si107": 0.05}}], "included_correction_for_periodic_images_eV": 0.07, "near_atoms_angstrom": {"O256": [0.97, 0.35, 0.02], "Si115": [-0.03, 0.13, -1.26], "H258": [1.91, 0.56, -0.23], "Si168": [-2.1, 0.06, -0.19], "Si122": [-1.81, -1.49, 1.5], "O255": [-0.78, -2.56, 0.86], "O234": [0.23, 1.38, 2.5], "Si106": [0.7, -1.64, -2.63], "O179": [-1.13, -0.91, 2.84], "Si105": [-0.46, 2.0, -2.61], "Si9": [-0.66, 0.48, 3.51], "Si133": [1.33, 2.53, 2.19], "Si127": [-2.78, 2.34, 0.11], "Si155": [-0.49, -3.91, 0.01], "Si116": [-1.1, 3.64, -1.04], "Si118": [1.35, -3.48, -1.32], "Si120": [3.65, 1.28, -1.25], "O215": [2.86, 1.91, 2.2], "Si109": [4.31, -0.39, -2.7], "Si107": [3.22, 3.24, -2.46], "Si5": [5.65, 1.47, -0.11]}}, "change of HSE06's formation energy in a cell of twice the area, eV": -0.07, "higher_forms_without_the_electronic_search": {"HSE06": [{"eV_higher": 0.05, "net_spin_moment_mu_B": 0, "new_bonds_angstrom": {"Si115–H258": 1.5}}], "r²SCAN": [{"eV_higher": 0.04, "net_spin_moment_mu_B": 0, "new_bonds_angstrom": {"Si5–H258": 1.48}, "broken_bonds_angstrom": {"Si5–Si111": 3.68}}, {"eV_higher": 0.22, "net_spin_moment_mu_B": 0, "new_bonds_angstrom": {"O256–H258": 1.01}, "broken_bonds_angstrom": {"Si115–O256": 3.06}}, {"eV_higher": 0.28, "net_spin_moment_mu_B": 0, "new_bonds_angstrom": {"Si166–H258": 1.49}, "broken_bonds_angstrom": {"Si147–Si166": 3.3}}, {"eV_higher": 0.39, "net_spin_moment_mu_B": 0, "new_bonds_angstrom": {"Si133–H258": 1.46}, "broken_bonds_angstrom": {"Si126–Si133": 3.27}}, {"eV_higher": 0.69, "net_spin_moment_mu_B": 0, "new_bonds_angstrom": {"Si128–H258": 1.51}, "broken_bonds_angstrom": {"Si114–Si128": 3.1}}, {"eV_higher": 0.75, "net_spin_moment_mu_B": 0, "new_bonds_angstrom": {"Si118–H258": 1.6}, "broken_bonds_angstrom": {"Si108–Si118": 2.72}}, {"eV_higher": 0.88, "net_spin_moment_mu_B": 0, "new_bonds_angstrom": {"O183–H258": 0.98}, "broken_bonds_angstrom": {"Si166–O183": 3.11}}, {"eV_higher": 1.05, "net_spin_moment_mu_B": 0, "new_bonds_angstrom": {"Si161–H258": 1.51}}, {"eV_higher": 1.49, "net_spin_moment_mu_B": 0, "new_bonds_angstrom": {"Si119–O183": 1.64, "Si161–H258": 1.46}, "broken_bonds_angstrom": {"Si119–Si166": 3.04, "Si161–O183": 3.55}}]}}], "agreement_of_the_functionals": {"formation_energies_of_one_sign": "3 of 3"}, "run_times": ["r²SCAN relaxation in our DFT code (257 atoms): 65 s on 16 vCPUs (AMD EPYC).", "search of the defect's forms with the learned potential PET-MAD, 2 runs (258 atoms): 411 to 750 s each on 16 vCPUs (AMD EPYC, Intel Xeon).", "r²SCAN single point with a search for lower states in our DFT code (257 atoms): 113 s on 16 vCPUs (AMD EPYC).", "r²SCAN rough single points on the proposed forms in our DFT code, 8 runs (258 atoms): 58 to 129 s each on 16 vCPUs (AMD EPYC 9755, Intel Xeon 6975P-C).", "r²SCAN relaxation in our DFT code, 36 runs (258 atoms): 11 to 25 s each on one H100.", "relaxations with a learned potential, and not DFT, 6 runs (258 atoms): 8 to 15 s each on one shared H100.", "r²SCAN single point with a search for lower states in our DFT code, 3 runs (258 atoms): 11 to 13 s each on one H100.", "HSE06 relaxation in our DFT code (257 atoms): 22 s on one H200.", "HSE06 single point with a search for lower states in our DFT code (257 atoms): 37 s on one H200.", "HSE06 relaxation in our DFT code, 10 runs (258 to 515 atoms): 16 to 63 s each on one H100.", "HSE06 single point with a search for lower states in our DFT code, 7 runs (258 atoms): 34 to 41 s each on one H100.", "HISS single point with a search for lower states in our DFT code, 3 runs (258 atoms): 48 to 49 s each on one H100.", "HISS single point with a search for lower states in our DFT code (257 atoms): 46 s on one H200.", "TASK single point with a search for lower states in our DFT code, 3 runs (258 atoms): 11 to 14 s each on one H100.", "TASK single point with a search for lower states in our DFT code (257 atoms): 122 s on 16 vCPUs (AMD EPYC).", "HSE06 relaxation in our DFT code (514 atoms): 777 s on 60 vCPUs (Intel Xeon)."]}